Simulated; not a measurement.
{"film": "amorphous Ga–Zn oxide (Ga:Zn = 5:1)", "defect": "an oxygen vacancy", "method": "Plane-wave PAW DFT in VASP 6.6.1, with the potentials In_d, Ga_d_GW, Zn, O and H, at 450 eV, in a periodic amorphous cell of about 72 metal atoms, made self-consistent at the one k-point (¼, ¼, ¼). Each run begins with a rough one in PBEsol, which in a charged cell gives a BRMIX warning, as it starts from neutral atoms. Every run is a single point at a structure that r²SCAN relaxed in our DFT code, in a cell that a learned potential had quenched. A defect's structure is a minimum from a search about one site. It needn't be the lowest there, nor its charge the stable one. The cell has one defect for about 100 O, and a uniform background cancels any charge. Its O are matched to the perfect film's by the least movement, which also names any vacant site, and a distance from the defect is from the nearest of that site and its H. r²SCAN and LAK are meta-GGAs, and HSE06 is a screened hybrid. A shift is a core electron's binding energy, as XPS sees it, less its element's mean in the perfect cell. An initial-state shift has no hole, and is that of the depth of r²SCAN's 1s level, for the metals too. A shift with the hole comes from the cost in total energy of taking an electron from one atom's O 1s, In 3d, Ga 2p or Zn 2p shell and out of the cell, while the valence electrons relax, without spin, and the atoms and the other core electrons are held. That cost less the 1s level's depth is set against its mean over eight O, or two atoms of that metal, drawn at random from the perfect cell, and the difference is added to the initial-state shift. A defect's cell is aligned with the perfect one on the levels of the half of the atoms that lie furthest from the defect. The atoms described are any hydroxyl's O, the nearest metal to any H on metal and, where electrons are trapped, the nearby metal or pair of metals whose spheres gain most s electrons in r²SCAN. Beside an H, those must also match the metals that hold the electrons in our DFT code. If that leaves no O or no metal, the most changed one is added, which is that within 4 Å whose 1s level the defect moves most, up or down. In, Ga and Zn count as bonded to O within 2.65, 2.35 and 2.5 Å, and to H within 2.45, 2.2 and 2.25, and H to O within 1.3.", "film's_making": "The film is modelled by 8 cubic, periodic and stoichiometric cells of 174 atoms, with no surface and no hydrogen of their own. A learned potential cooled each from a melt, at 10 K/ps from 1,900 to 700 K, at no pressure. r²SCAN relaxed the cells to zero pressure, though a cube keeps a shear stress of about 1 GPa, and aged them: it put a vacancy (neutral, and +2) or a proton at each O, or a hydride beside each metal atom, relaxed, undid that and relaxed again, and kept any form that was over 0.04 eV lower with no O–O or metal–metal bond. A wider search can still find lower ones. A sputtered or ALD film isn't made so, and its structure may differ.", "known_errors": "An initial-state shift can have the wrong sign beside a defect: in our first 450 or so defects, r²SCAN's hole added 0.4 to 1.0 eV at a hydroxyl, and took 0.3 to 1.0 eV from a metal with trapped electrons, 0.2 ± 0.1 from a hydride's metal and 0.1 ± 0.2 from an O beside a vacancy. Beside a charged defect that was alone, with no free carriers, the shifts would be roughly 0.2 eV higher for each positive charge and lower for each negative one, which can be 100% of them, and that isn't added. The few drawn atoms leave the zero of the shifts with a hole unsure by about 0.04 eV, or 8% of a shift of 0.5 eV. In five defects' cells, a cutoff of 600 eV or four k-points moved r²SCAN's shifts by at most 0.01 eV, or 2% of their mean size. Between gases, such shifts were within about 5% of those of PySCF with all electrons, though each metal had only two or three gases. No larger cell was tried, and no second code has repeated a film.", "lab_check": "Against hydroxyls' measured O 1s shifts in eight crystalline hydroxides and oxyhydroxides, r²SCAN's were 14% (0.16 eV) off on average, mostly too small, which passes our bar of 25%. LAK's and HSE06's were 12% off. In amorphous InGaZnO₄, ZnGa₂O₄ and ZnAl₂O₄, seven separations of O 1s from a metal's line, less the same in that metal's own oxide, were 92% (0.23 eV) off in r²SCAN, which misses that bar, though the sources themselves scatter by 0.1 to 0.3 eV. The shifts of metal–metal bonds in GaSe and InSe had the right sign and were 33% too small, but are too few for a test. No shift at a vacancy or a hydride was checked.", "series": "XPS shifts: oxygen vacancies in amorphous Ga–Zn oxide (Ga:Zn = 5:1)", "cell": {"name": "cell 2, site 108, from a later search", "atoms_with_no_defect": "Ga60 Zn12 O102", "side_Å": 12.89, "film's_density_g/cm³": 5.2}, "charge": "+2", "metals_about_the_vacant_site_in_the_perfect_film": "Ga3Zn", "atoms_within_4_Å_of_the_defect_or_described_below,_by_their_numbers_in_this_cell,_xyz_in_Å": "the vacant site: 0.00 0.00 0.00; Zn 67: 2.03 -0.92 0.41; O 133: 0.69 -2.19 -0.50; O 157: -2.24 -0.35 -0.67; Ga 20: -2.04 -0.58 1.16; Ga 51: -0.25 2.21 1.10; O 85: -0.63 2.30 -0.71; O 119: -1.47 0.99 1.90; Ga 8: -1.65 1.19 -1.68; O 135: 1.45 -0.72 2.24; O 89: 1.51 1.89 1.50; O 123: -1.06 -1.93 1.90; O 142: 2.94 -0.10 -1.08; Ga 38: -0.35 -3.15 0.67; O 153: -0.75 0.69 -3.17; Ga 42: 0.43 -2.67 -2.26; Ga 12: 0.28 -1.71 3.23; Ga 10: 2.18 0.74 3.11; O 104: -1.17 -2.30 -3.00", "about_this_form": ["The film doesn't go back once this defect is undone, so its changes include a lasting rearrangement."], "atoms": [{"line": "O 1s of atom 133", "is": "the most changed O within 4 Å", "neighbours_(and_how_many_O_each_metal_has)": "Ga at 1.84 Å (4 O), Ga at 1.84 Å (4 O), Zn at 2.06 Å (4 O)", "from_the_defect_Å": 2.35, "in_the_perfect_film": "Ga at 1.83 Å (4 O), Ga at 1.87 Å (5 O), Zn at 2.07 Å (5 O)", "moved_from_there_Å": 0.48, "initial-state_shift_in_r²SCAN_eV": 0.32, "of_which_the_change_from_the_perfect_film_eV": 0.43, "shift_with_the_hole_eV": {"r²SCAN": 0.25, "LAK": 0.26, "HSE06": 0.25}}, {"line": "Zn 2p of atom 67", "is": "the most changed metal within 4 Å", "neighbours": "O at 1.93, 1.93, 2.06 and 2.15 Å; nearest metal Ga at 3.09 Å", "from_the_defect_Å": 2.27, "in_the_perfect_film": "O at 1.99, 2.01, 2.01, 2.07 and 2.38 Å; nearest metal Ga at 3.16 Å", "moved_from_there_Å": 0.3, "initial-state_shift_in_r²SCAN_eV": 0.58, "of_which_the_change_from_the_perfect_film_eV": 0.65, "shift_with_the_hole_eV": {"r²SCAN": 0.56, "LAK": 0.59, "HSE06": 0.6}}], "other_atoms_within_4_Å": {"columns": "the atom (and its neighbours), its distance from the defect in Å, its initial-state shift in r²SCAN, and the change in that from the perfect film, in eV", "rows": ["O 157 (Ga3) 2.36 0.91 0.19", "Ga 20 (4 O, was 5 O) 2.42 0.74 0.22", "Ga 51 (4 O) 2.48 0.42 0.07", "O 85 (Ga2Zn) 2.49 0.28 0.18", "O 119 (Ga3) 2.60 0.67 0.18", "Ga 8 (4 O) 2.64 0.31 0.13", "O 135 (Ga2Zn) 2.76 -0.02 0.17", "O 89 (Ga3) 2.84 0.03 -0.02", "O 123 (Ga3) 2.91 0.49 0.28", "O 142 (Ga2Zn) 3.13 0.19 0.29", "Ga 38 (4 O, was 5 O) 3.24 0.24 0.18", "O 153 (Ga2Zn) 3.33 0.31 -0.05", "Ga 42 (4 O) 3.52 -0.40 0.21", "Ga 12 (4 O, was 5 O) 3.67 0.17 -0.10", "Ga 10 (5 O) 3.87 -0.01 0.04", "O 104 (Ga2) 3.95 -0.82 0.09"]}, "initial-state_shifts_in_r²SCAN_of_the_cell's_101_O": {"mean_change_from_the_perfect_film_of_the_10_within_4_Å_eV": 0.17, "greatest_eV": {"here": 1.05, "at_the_same_sites_in_the_perfect_film": 0.72}, "number_over_+0.8_eV": {"here": 4, "at_the_same_sites_in_the_perfect_film": 0}}, "rough_addition_to_the_shifts_beside_the_defect_if_it_were_alone,_with_no_background_or_free_carriers,_as_a_point_charge_in_the_film's_calculated_static_permittivity_eV": 0.47, "mean_seconds_for_one_hole_on_16_vCPUs,_with_the_last_two_starting_from_r²SCAN's_orbitals": {"the start in PBEsol": 248, "r²SCAN": 275, "LAK": 300, "HSE06": 2642}, "run_times": ["r²SCAN ground state, with core levels and field gradients, in VASP, 2 runs (173 to 174 atoms): 493 to 605 s each on 16 vCPUs (AMD EPYC, Intel Xeon).", "single points with a core hole in r²SCAN, then LAK, then HSE06, in VASP, 2 runs (173 atoms): 3,241 to 3,692 s each on 16 vCPUs (AMD EPYC).", "LAK ground state, with core levels and field gradients, in VASP (173 atoms): 645 s on 16 vCPUs (AMD EPYC).", "HSE06 ground state, with core levels and field gradients, in VASP (173 atoms): 3,615 s on 16 vCPUs (Intel Xeon)."]}